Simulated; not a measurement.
{"formula": "Sn3W(PO4)6", "space_group": "R3", "property": "band gap under pressure", "method": {"name": "r²SCAN, from cells of slightly less and more volume with the shape and atoms relaxed, at 0 K", "program": "dft", "known_error": "In our tests of r²SCAN on nine mostly stiff crystals without moments, the gap's dE/d ln V was on average 1.0 eV from the measured one and its dE/dP 7 meV per GPa, though a soft crystal's error per GPa can be many times that."}, "notes": ["The slopes leave out spin–orbit coupling, which can change them.", "The remaining notes are on the crystal's structure and ground state.", "In a wide-gap oxide of Ti, V, Nb, Ta, Mo or W, the gap in r²SCAN is typically 0 to 15% below the measured edge of absorption, by our tests.", "With spin–orbit coupling a gap in r²SCAN is usually too narrow, so it needn't be nearer the real one than the gap without."], "caution": "Some of these results are doubtful; see the notes after them.", "values": {"gap_slope_with_pressure_meV_per_GPa": -1.9, "gap_slope_with_log_volume_eV": 0.11, "least_direct_gap_slope_with_log_volume_eV": -0.29, "hydrostatic_bulk_modulus_GPa": 57.8}, "structure": {"cell": {"a": 8.501, "c": 22.473}, "sites": [["Sn", "3a", 0, 0, 0], ["Sn", "3a", 0, 0, 0.2136], ["Sn", "3a", 0, 0, 0.5054], ["W", "3a", 0, 0, 0.7152], ["P", "9b", 0.0466, 0.3797, 0.2737], ["P", "9b", 0.0533, 0.6702, 0.7756], ["O", "9b", 0.0072, 0.8092, 0.0507], ["O", "9b", 0.026, 0.2052, 0.9491], ["O", "9b", 0.0723, 0.2211, 0.5568], ["O", "9b", 0.0873, 0.2262, 0.2645], ["O", "9b", 0.1528, 0.4825, 0.3319], ["O", "9b", 0.1555, 0.6709, 0.4309], ["O", "9b", 0.1772, 0.7284, 0.1207], ["O", "9b", 0.1879, 0.7442, 0.8269]], "relaxed_in": "r²SCAN", "starting_structure": "a calculated one from the Alexandria database"}, "ground_state": {"method": "r²SCAN", "program": "dft", "energy_above_hull_meV_per_atom": 5, "band_gap_eV": 3.15, "band_gap_with_spin_orbit_eV": 3.02, "magnetic_order": "none"}, "notes_on_the_results": {"notes": ["With 2% less and more volume (steps of 0.02 in ln V), and the shape and atoms relaxed, the pressure changes by +1.19 and −1.12 GPa, which is a bulk modulus of 57.8 GPa. Each 1% of volume changes a by 0.28% and c by 0.43%.", "The r²SCAN gap changes by −6 meV when squeezed and by −1 meV when stretched, so dE/d ln V is 0.11 eV and dE/dP is −1.9 meV per GPa. The two sides differ, so that slope is rough.", "The least direct gap changes by +8 meV when squeezed and by −3 meV when stretched, so its dE/d ln V is −0.29 eV and its dE/dP is 5.0 meV per GPa. The two sides differ, so that slope is rough.", "A slope of under 1 eV in the volume is within the method's error, so even its sign is unsure."]}, "run_times": {"this_property": ["r²SCAN relaxation in a fixed cell, 5 runs (34 atoms, 98 k-points): from 15 s (2 steps) to 70 s (7 steps) on 16 vCPUs, summing to 3.6 min.", "r²SCAN single point with band energies, 3 runs (34 atoms, 25 k-points): from 19 s (bands at 33 k-points) to 26 s (bands at 34 k-points) on 16 vCPUs (AMD EPYC), summing to 67 s.", "Together these used 76 vCPU-minutes."]}}